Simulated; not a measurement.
{"property": "core-level binding energies and their shifts (XPS)", "surface": "bare monoclinic HfO₂(-111)", "species": "SiMe3(OMe) (methoxytrimethylsilane), adsorbed whole. Its O is bonded to 1 Hf of the surface.", "structure_from": "r²SCAN+rVV10 in our DFT code relaxed it, after a search with a learned potential. It's the lowest structure found in which the adsorbate stays whole, and its reactions, which may lead lower, weren't searched for. In that functional it lies at -1.38 eV from the clean slab and the free adsorbate.", "series": ["Core levels after adsorption of trimethylsilyl compounds, Me3SiX, on bare monoclinic HfO₂(-111), changing the group X", "Core levels after adsorption of SiMe3(OMe) on bare oxides, changing the oxide", "Core levels after adsorption of SiMe3(OMe) on monoclinic HfO₂(-111), changing how the surface is ended"], "slab": "The slab was cut from the bulk crystal, with 3 trilayers, of which the lowest is held. Its back is bare and relaxed. Here its cell has 73 O, 36 Hf, Si, 4 C and 12 H in all, on 1.31 nm², which makes 0.76 of the added species per nm².", "definition": "A binding energy is the energy that takes one electron out of that atom's core shell, with the other electrons relaxed and the nuclei held, as in the main line of an X-ray photoelectron spectrum (XPS). It counts from the clean face's vacuum level, with the substrate's own lines held where they are on the clean face, as spectra are aligned in practice. A measured spectrum counts from the sample's Fermi level, and so lies several eV lower, so it's the distances between the lines here, the substrate's included, that compare with one. A shift is this line less the other, so that a positive one is a higher binding energy. Its initial-state part is the change in the depth of the shell's Kohn–Sham level without a hole, and its final-state part is the rest, which is negative where the hole is better screened. Satellites, multiplets and vibrations are left out.", "method": "Plane-wave PAW DFT in VASP 6.6.1, in r²SCAN, HSE06 and PBEsol, all on that one structure, with a cutoff of 450 eV, real-space projectors, Gaussian smearing of 0.05 eV, the Γ point, and the Coulomb kernel cut off across the vacuum. The PAW files are O, Hf_sv_GW, Si_GW, C and H. Each energy is the difference of two self-consistent total energies, with and without the hole (ΔSCF). The hole is spherical and has no spin, and the rest of the core is frozen. The runs have no spin. The electron leaves the slab. Our own classical correction turns the thin slab, with a hole in every cell, into a thick solid with one hole. It treats the hole as a charge in a layered dielectric (after Komsa and Pasquarello, Phys. Rev. Lett. 110, 095505, 2013), whose permittivity is the slab's own answer to a field in r²SCAN. With a hole the bands' fillings are held, with few or no empty bands, so VASP's warnings of too few bands and of their order are expected. The energy is minimised until a step gains under 3 meV, or for at most 16 steps (twice, if those still gain over 30), in PBEsol from the ground state's orbitals, and then in each other functional from the last one's. That aims at the state which grows out of the ground state, though where the hole pulls an empty level down, electrons can drift into it. Charges are Bader's, from critic2, and count the hole's own. They're only a rough guide to a shift, since a hole makes its atom's basin swell, and the border between two atoms of one element moves easily. So a species' gain of Bader electrons overstates what the hole draws from the slab, most of all where its atom is bonded to the surface. A bond here is a distance within about 0.4 Å of the sum of two covalent radii.", "scale": "The calculation gives only differences, so each functional is made to match one measured line of each element, which no shift depends on: Si 2p3/2 at 107.1 eV in SiH4 gas (our estimate from the 107.3 eV that Ozaki et al., 2016 give for Si 2p, which we take for the doublet's centre); O 1s at 539.9 eV in H2O gas (as given by Ozaki et al., 2016); C 1s at 290.84 eV in CH4 gas (as given by Wang and Chong, 2025); Hf 4f7/2 at 14.2 eV from the Fermi level in hafnium (as given by the X-Ray Data Booklet), with HSE06 made to match r²SCAN on HfCl4 gas instead. ", "known_errors": "Our lab check was on OH, water and small molecules on oxides, half of them on TiO₂. r²SCAN missed 14 measured shifts between two lines of one element in one sample by 0.30 eV on average, or 11% of their mean size (HSE06 by 0.31 eV and PBEsol by 0.29 eV), and by 1.1 at most, and had the right sign in 14 of the 14 of 0.2 eV or more. It missed 4 distances between lines of unlike elements by 0.34 eV on average, or 0.16% (HSE06 by 0.26 eV and PBEsol by 0.53 eV), and by 0.5 at most. That met our own marks. It had no case like this one, with such a species on this sort of substrate, so these values' errors may be larger. A transition metal's own line in a compound is less sure: r²SCAN missed 6 measured shifts of Ti, Cr, Fe and Co between gases by 0.45 eV on average, or 18% (HSE06 by 0.30 eV). The scale of Hf is set in a metallic crystal, and carries over to other materials less well. On such scales r²SCAN's binding energies of gases were off from measurements by -0.1 to +0.1 eV for Sn, -1.2 to -0.3 eV for Ti, -1.1 to -0.3 eV for Cr, +0.3 to +0.4 eV for Fe and +0.2 to +0.9 eV for Co (at most 0.3%), and no other element was tested. A distance between such a line and another element's has that error too, and shifts between like compounds should be surer. On the molecules by which we chose the PAW files, r²SCAN's shifts differed on average from those of all-electron PySCF, whose whole core relaxes, by 0.18 eV for Si (7%; 6 molecules; 0.11 eV in the final-state part alone), 0.03 eV for O (2%; 8 molecules; 0.05 eV in the final-state part alone), 0.05 eV for C (1%; 10 molecules; 0.03 eV in the final-state part alone) and 0.04 eV for Hf (2%; 3 molecules; 0.25 eV in the final-state part alone). In tests on a few insulators and semiconductors, a line moved by 0.03 eV on average and 0.16 at most with the holes twice as far apart, at the same coverage (21 holes, in PBEsol); by 0.03 eV on average and 0.10 at most with a thicker slab (9 holes, in PBEsol); by 0.01 eV on average and 0.08 at most with a finer k-mesh (15 holes, in PBEsol); by 0.03 eV on average and 0.13 at most with a cutoff of 600 eV and exact projectors (9 holes, in r²SCAN). Between our thin slabs of one compound, the distance of the substrate's own lines from each other varies by up to about 0.4 eV (0.7 in SrTiO₃). No shift of a surface species from a free molecule was checked against measurements, and such a one also has the error of the face's vacuum level. The lines are for this coverage, and include the field of the species in the other cells. In three PBEsol tests outside metals, a quarter of the coverage moved a line by 0.14 to 0.37 eV, or 14 to 27% of the species' change to the vacuum level. A line also depends on its structure: bonds 0.02 Å shorter moved one molecule's Hf 4f by 0.22 eV.", "substrate": {"about": "Its own lines are of a hole on one atom near the clean slab's middle, which is only 4 Å under its outermost atoms, moved by their initial-state shifts to the mean of that element's atoms there.", "binding_energy_eV": {"Hf 4f7/2": {"r²SCAN": 21.57, "HSE06": 21.54, "PBEsol": 21.24}, "O 1s": {"r²SCAN": 535.48, "HSE06": 535.48, "PBEsol": 535.65}}, "standard_deviation_of_those_atoms'_levels_in_r²SCAN_eV": {"Hf": 0.1, "O": 0.33}, "electronic_permittivity_in_the_slab's_middle_in_r²SCAN": 4.5, "change_of_the_vacuum_level_from_the_clean_face's_in_r²SCAN_eV": -0.94}, "lines": [{"line": "Si 2p3/2", "atom": "Si1", "which_is": "Si in SiMe3(OMe), bonded to O and 3 C", "atoms_like_it_with_itself": 1, "bond_lengths_ang": {"O": [1.7], "C": [1.85, 1.86, 1.86]}, "height_over_the_clean_face's_outermost_heavy_atom_ang": 2.4, "binding_energy_eV": {"r²SCAN": 106.81, "HSE06": 106.84, "PBEsol": 106.74}, "shifts": [{"from": "free SiMe3(OMe)'s Si bonded to O and 3 C", "eV": {"r²SCAN": 0.49, "HSE06": 0.5, "PBEsol": 0.43}, "initial-state_part_in_r²SCAN_eV": 1.51, "final-state_part_in_r²SCAN_eV": -1.02}], "in_r²SCAN": {"bader_charge_without_and_with_the_hole_e": [2.88, 2.18], "species'_gain_of_bader_electrons_with_the_hole": 0.1, "correction_for_the_hole's_images_already_included_eV": 2.84}}, {"line": "O 1s", "atom": "O2", "which_is": "O in SiMe3(OMe), bonded to C and Si, and to Hf of the surface", "atoms_like_it_with_itself": 1, "bond_lengths_ang": {"C": [1.45], "Si": [1.7], "surface Hf": [2.34]}, "height_over_the_clean_face's_outermost_heavy_atom_ang": 1.3, "binding_energy_eV": {"r²SCAN": 538.28, "HSE06": 538.27, "PBEsol": 538.32}, "shifts": [{"from": "the substrate's own line", "eV": {"r²SCAN": 2.8, "HSE06": 2.78, "PBEsol": 2.67}, "initial-state_part_in_r²SCAN_eV": 1.58, "final-state_part_in_r²SCAN_eV": 1.22}, {"from": "free SiMe3(OMe)'s O bonded to C and Si", "eV": {"r²SCAN": 0.7, "HSE06": 0.72, "PBEsol": 0.64}, "initial-state_part_in_r²SCAN_eV": 2.12, "final-state_part_in_r²SCAN_eV": -1.42}], "in_r²SCAN": {"bader_charge_without_and_with_the_hole_e": [-1.38, -0.81], "species'_gain_of_bader_electrons_with_the_hole": 0.13, "correction_for_the_hole's_images_already_included_eV": 2.68}}, {"line": "C 1s", "atom": "C3", "which_is": "C in SiMe3(OMe), bonded to 3 H and Si", "atoms_like_it_with_itself": 3, "bond_lengths_ang": {"H": [1.09, 1.09, 1.09], "Si": [1.86]}, "height_over_the_clean_face's_outermost_heavy_atom_ang": 3.7, "binding_energy_eV": {"r²SCAN": 290.17, "HSE06": 290.21, "PBEsol": 290.19}, "shifts": [{"from": "free SiMe3(OMe)'s C bonded to 3 H and Si", "eV": {"r²SCAN": 0.36, "HSE06": 0.38, "PBEsol": 0.33}, "initial-state_part_in_r²SCAN_eV": 1.2, "final-state_part_in_r²SCAN_eV": -0.84}], "in_r²SCAN": {"bader_charge_without_and_with_the_hole_e": [-0.7, -1.39], "species'_gain_of_bader_electrons_with_the_hole": 0.08, "range_of_the_like_atoms'_initial-state_shifts_from_this_one_eV": [-0.29, 0.3], "correction_for_the_hole's_images_already_included_eV": 3.0}}, {"line": "C 1s", "atom": "C4", "which_is": "C in SiMe3(OMe), bonded to 3 H and O", "atoms_like_it_with_itself": 1, "bond_lengths_ang": {"H": [1.09, 1.09, 1.09], "O": [1.45]}, "height_over_the_clean_face's_outermost_heavy_atom_ang": 1.8, "binding_energy_eV": {"r²SCAN": 292.02, "HSE06": 292.05, "PBEsol": 291.9}, "shifts": [{"from": "free SiMe3(OMe)'s C bonded to 3 H and O", "eV": {"r²SCAN": -0.12, "HSE06": -0.09, "PBEsol": -0.17}, "initial-state_part_in_r²SCAN_eV": 1.17, "final-state_part_in_r²SCAN_eV": -1.29}], "in_r²SCAN": {"bader_charge_without_and_with_the_hole_e": [0.42, -0.62], "species'_gain_of_bader_electrons_with_the_hole": 0.11, "correction_for_the_hole's_images_already_included_eV": 2.7}}, {"line": "Hf 4f7/2", "atom": "Hf5", "which_is": "surface Hf bonded to 6 O, and to O of the species", "atoms_like_it_with_itself": 1, "bond_lengths_ang": {"O": [2.08, 2.09, 2.1, 2.14, 2.23, 2.29], "species O": [2.34]}, "height_over_the_clean_face's_outermost_heavy_atom_ang": -1.1, "binding_energy_eV": {"r²SCAN": 21.9, "HSE06": 21.9, "PBEsol": 21.55}, "shifts": [{"from": "the substrate's own line", "eV": {"r²SCAN": 0.33, "HSE06": 0.36, "PBEsol": 0.31}, "initial-state_part_in_r²SCAN_eV": 0.28, "final-state_part_in_r²SCAN_eV": 0.05}], "in_r²SCAN": {"bader_charge_without_and_with_the_hole_e": [2.67, 2.8], "correction_for_the_hole's_images_already_included_eV": 2.3}}], "agreement_of_the_functionals": {"shifts_whose_sign_they_agree_on": 5, "shifts_whose_sign_they_disagree_on": 0, "other_shifts_within_0.1_eV_of_zero_in_one_or_more": 1, "their_mean_span": "0.08 eV, or 10% of the shifts' mean size"}, "clean_face's_top_atoms'_binding_energies_in_r²SCAN_eV": ["O bonded to 2 Hf, 0.0 Å deep: 534.35", "Hf bonded to 6 O, 1.4 Å deep: 21.67", "O bonded to 3 Hf, 0.5 Å deep: 535.17", "Hf bonded to 7 O, 1.4 Å deep: 21.33", "O bonded to 4 Hf, 2.2 Å deep: 535.37", "O bonded to 3 Hf, 1.0 Å deep: 535.04", "O bonded to 3 Hf, 2.5 Å deep: 535.28"], "structure": {"about": "In Å, with z along the outward normal. The atoms with lines are numbered, and the rest of the species and the slab's nearest atoms follow.", "cell_ang": [[11.87, 0.0, 0.0], [-4.945, 11.033, 0.0], [0.0, 0.0, 24.0]], "atoms": ["Si1 0.00 0.00 0.00", "O2 -1.24 0.09 -1.16", "C3 -0.52 -1.22 1.31", "C4 -2.54 0.45 -0.62", "Hf5 -1.39 0.01 -3.49", "C 1.51 -0.67 -0.85", "H 2.32 -0.85 -0.13", "H 1.89 0.07 -1.56", "H 1.29 -1.63 -1.32", "C 0.29 1.70 0.67", "H -0.58 2.10 1.18", "H 1.12 1.70 1.39", "H 0.56 2.37 -0.16", "H 0.35 -1.45 1.94", "H -0.84 -2.16 0.86", "H -1.31 -0.86 1.96", "H -2.70 -0.06 0.33", "H -3.32 0.12 -1.30", "H -2.58 1.53 -0.48", "O -1.34 -0.34 -5.54", "O 0.61 0.59 -3.65", "O -2.61 -1.60 -2.91", "O -0.17 -1.74 -3.40", "O -3.40 0.48 -4.33", "O -2.00 2.16 -2.99", "O 0.73 3.05 -2.44", "O -5.50 -0.61 -2.44", "Hf 1.76 -1.20 -3.87", "O 3.67 -1.63 -3.03", "O 3.67 2.15 -2.88", "O 0.09 -4.27 -2.43", "Hf 1.82 2.25 -3.89", "O 2.98 0.36 -4.58", "Hf -4.43 -1.44 -3.89", "Hf -3.06 0.53 -6.44", "Hf -1.44 -3.42 -3.36", "Hf -7.02 0.26 -3.35", "Hf -3.85 2.50 -3.89", "O 2.17 -3.20 -4.38"]}, "run_times": ["the ground state of a slab in VASP, in PBEsol and then r²SCAN and then HSE06, with its answer to a field (126 atoms): 2,822 s on 16 vCPUs (Intel Xeon).", "a core hole of a slab in VASP, in PBEsol and then r²SCAN and then HSE06, 5 runs (126 atoms): 2,277 to 3,017 s each on 16 vCPUs (AMD EPYC, Intel Xeon)."]}